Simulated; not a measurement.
{"formula": "DyCr4Al8", "space_group": "I4/mmm", "property": "altermagnetism and spin splitting", "method": {"name": "r²SCAN", "program": "our DFT code", "known_error": "Its classing of a given order agreed with a second analysis for all 137 antiferromagnets in our tests, so it is as sure as the calculated order and structure."}, "notes": ["The class leaves out the moments of the 4f electrons that are held in the core, and so holds only while those have no order of their own.", "The remaining notes are on the crystal's structure and ground state.", "Dy is calculated as trivalent, with its 4f electrons held in the core, so their moment and levels are left out. Its PAW file is pslibrary's, regenerated with an added f projector that was set by agreement with VASP.", "r²SCAN can give a metal moments that are too large, or that the real one lacks, and can choose the wrong order."], "values": {"is_altermagnet_without_4f_moments": false, "largest_spin_moment_within_a_sphere_without_4f_moments_μB": 2.89, "best_other_order_less_best_altermagnet_meV_per_magnetic_atom": -205}, "structure": {"cell": {"a": 9.006, "c": 5.187}, "sites": [["Dy", "2a", 0, 0, 0], ["Cr", "8f", 0.25, 0.25, 0.25], ["Al", "8i", 0.3485, 0, 0], ["Al", "8j", 0.2747, 0.5, 0]], "relaxed_in": "r²SCAN", "starting_structure": "a calculated one from the Materials Project"}, "ground_state": {"method": "r²SCAN", "program": "our DFT code", "energy_above_hull_meV_per_atom": 0, "magnetic_order_without_4f_moments": "antiferromagnetic"}, "notes_on_the_results": {"notes": ["In the calculated order, spins are opposed in all of the Cr–Cr pairs at 2.59 Å. The real crystal's pattern can be another.", "It isn't an altermagnet, since a translation takes one spin's atoms to the other's, which makes the two spins' bands the same at every k-point. Of the orders that were searched, the best altermagnet lies 205 meV per Cr higher. That compares the best order of each sort on the structure and k-points of the search's rougher runs, and so leaves out what each gains by relaxing."]}}